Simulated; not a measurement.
{"title": "A matched pair for the selective deposition of HfO₂: Hf(NO₃)₄, with no inhibitor, on Co(0001) and on SiO₂", "precursor": "Hf(NO₃)₄ [tetrakis(nitrato)hafnium]", "series": ["Selective deposition: Hf(NO₃)₄ [tetrakis(nitrato)hafnium], with no inhibitor, on two surfaces. The first is each member in turn, and the second is amorphous SiO₂ with 4.1 OH per nm²", "Selective deposition: each precursor, with no inhibitor, on two surfaces. The first is bare Co(0001), and the second is amorphous SiO₂ with 4.1 OH per nm²"], "method": "Plane-wave PAW DFT, on periodic slabs. Learned potentials quenched any glass and proposed the poses and paths, and r²SCAN+rVV10 refined the lowest, so it gives the structures, bond lengths and charges. The other functionals' energies are single points on those structures, with hybrids only where the slab has a gap. A lower pose or path may exist, and only a few sorts of first reaction were searched.", "known_errors": "Such calculations failed our test of whether they predict a measured selectivity. A kinetic rule, which we fixed beforehand, turned their energies into a call of growth on one surface, on the other, or with no selectivity. It was right for 22 of 50 published cases (44%), where always saying “no selectivity” is right for 25. Of the 25 selective cases it got 6 and had 3 backwards, and it called 9 of the other 25 selective. Where all the functionals agreed it was right for 19 of 38. On 24 further cases it got 11, as does that same guess. This tests the slabs, the energies and that rule together, and says nothing of any one energy's accuracy. The simpler comparisons of rates that are given here weren't tested themselves, and neither they nor the methods' agreement should be read as a forecast of whether or where a film grows. Each surface is one small, ideal patch, which is taken to stay as it is. A rate is that of the most reactive site that was found, however scarce, so a face with few such sites can seem as reactive as one with many. Steps, grain boundaries, dirt, later reactions, the precursor's decomposition in the gas and the growth of nuclei are left out, so a ratio of first steps' rates isn't a film's selectivity. This method's transition states missed our check against measurements: r²SCAN+rVV10 put 18 of 19, mostly of small molecules on silicon and metals, lower against the gas than experiments do, and was off by 0.38 eV on average (76% of their mean size, or 3.7 decades in a rate at 250 °C), and rev-vdW-DF2 by 0.30 eV (59%). A second check judged r²SCAN+rVV10's mean errors by pass marks that we fixed beforehand. Its measurements are mostly of small molecules, and its desorptions mostly of weakly bound ones, near 200 K. The 55 free-energy barriers to desorption from metals were 22% off, mostly too high, which passes, but is no better than guessing one value for all (rev-vdW-DF2 was 30% off, mostly too low, and misses). Without Au and Ag r²SCAN+rVV10's error is 32%, which would miss. The 31 on bare oxides and graphite were 18% off, which passes (rev-vdW-DF2 was 29% off, and misses). The 20 prefactors of desorption were 1.5 decades off, mostly too high, which only just passes, but is no better than guessing one value for all. The 16 free-energy barriers to a first reaction on metals were 26% off, mostly too low, which misses (rev-vdW-DF2 was 26% off, mostly too low, and misses). The 14 free-energy barriers to a layer's decomposition on metals were 51% off, mostly too high, which misses, and is no better than guessing one value for all (rev-vdW-DF2 was 50% off, and misses). The worst was four times too high, in a perfect layer that left its fragments no free site, and 3 more layers gave no value. The 10 chances that a precursor reacts at a collision were 4.2 decades off, too high in 8, which misses, and is no better than guessing one value for all (rev-vdW-DF2 was 4.0 decades off, too high in 8, and misses). About half of those references are our estimates from the dose that saturates a face, whereas the calculation is for its best site. The 12 chances that H₂ or CH₄ reacts at a collision with a metal were 1.6 decades off, too high in 12, which passes (rev-vdW-DF2 was 1.0 decades off, too high in 10, and passes). The 43 full layers' densities were 27% off, which misses. On metals the outcome was right for 42 of 43 molecules that react on heating, and 18 of 27 that leave whole, which misses. Another 5 of its slowest cases hadn't ended. No rate was checked for a precursor of Mo, Ru or Hf, on a native oxide, or for any precursor on a layer. The SiO₂ slab isn't in its lowest form. The values here count from the slab as it was prepared, unless they say otherwise.", "definitions": "Energies are electronic ones, in eV, with no zero-point term. A binding energy, a top and a reaction energy count from the surface and the molecule apart, and are negative where they lie lower. A reaction's top is its highest saddle, or what stands in for one, and its products may lie higher still. Its barrier is that top above the whole molecule's bound state, as it's given. No barrier was searched between that state and the gas or a path's start, so the desorption barrier is taken as the binding's size. A reaction's values are those of the site where its path was followed, and its product may lie lower at another. A table of the fastest reaction's rates takes each method's own fastest at each temperature. A star marks what is bound to the surface, and ·H a molecule or ligand that has taken up a hydrogen.", "rates": {"about": "Rates are by transition-state theory, from each named method's energies on r²SCAN+rVV10's structures, with a value for each temperature. The spread is the range of the methods' logarithms. rev-vdW-DF2 and optB88-vdW are close kin, so their agreement shows little. Gases are ideal, with their translation, rigid rotation, symmetry number and spin. Calculated vibrations are r²SCAN+rVV10's harmonic ones, of the whole molecule and of the surface's light atoms that it engages. A small imaginary one counts as real, and any under 50 cm⁻¹ is raised to that. Every site is taken to cover 0.2 nm², to match the calculated one, to ignore its neighbours and to trap each molecule that strikes it while it's empty. Desorption follows from that by detailed balance. “At once” marks a constant over kT/h, about 10¹³ s⁻¹, where this theory fails and no spread is given. A reaction's rate is how fast an unreacted site is converted for good, if that were its only reaction. A product can fall back until its by-product leaves, or until a further step uses it up, which is assumed to take a second. Only the time that a site spends unreacted is counted, so a rate can exceed that step's. The rate includes the wait for a molecule, so it can't exceed the collisions, and methods that all reach that limit may still differ on the barrier. Tunnelling, other conformers and a weakly bound molecule's free gliding are left out, so the spread isn't the whole error. These are single steps on an ideal face, and not rates of growth.", "celsius": [150, 250, 350], "pressures_Pa": {"precursor": 10}}, "surfaces": {"Co(0001)": {"is": "bare Co(0001)", "work_function_eV": {"r²SCAN+rVV10": 5.11}}, "SiO₂": {"is": "amorphous SiO₂ with 4.1 OH per nm²", "note": "This is one patch of 1.5 nm² of one glass, whose sites differ from each other and from other patches'. It has strained small rings, and hollows about 5 Å deep.", "slab's_band_edges_from_the_vacuum_eV": {"r²SCAN+rVV10": {"highest_filled": -8.15, "lowest_empty": -1.93}, "HSE06-D3(BJ)": {"highest_filled": -9.09, "lowest_empty": -1.75}}}}, "precursor_on_the_clean_surfaces": {"Co(0001)": {"cell": "0.84 nm², 64 atoms before the gas, 3×3 k-points and 540 eV", "doubts": ["Some of these results are doubtful; see the notes after them."], "whole_molecule": {"held_by": "1 bond between its N and the face's Co and 5 bonds between its O and the face's Co", "shortest_distances_Å": {"its N to the face's Co": 1.99, "its O to the face's Co": 2.0}, "its_most_stretched_bond": "N–O, by 20%", "bader_charge_of_the_bound_molecule_e": -1.49, "binding_energy_eV": {"r²SCAN+rVV10": -2.66, "rev-vdW-DF2": -2.06, "optB88-vdW": -2.33, "spread": "0.60 eV (23%)"}, "vibrations": "calculated", "desorption": {"log10_prefactor_per_second_at_250_C": 19.5, "log10_rate_constant_per_second": {"r²SCAN+rVV10": [-12.0, -5.9, -1.9], "rev-vdW-DF2": [-4.9, -0.2, 3.0], "optB88-vdW": [-8.0, -2.7, 0.8], "spread": [7.1, 5.7, 4.9]}}}, "fastest_reaction_by_r²SCAN+rVV10_at_250_C": {"equation": "Hf(NO₃)₄ → HfN₄O₁₂*, with its ring open", "doubts": ["Some of these results are doubtful; see the notes after them."], "sort": "scission of its N–O bond", "lengths_at_its_top_Å": {"N–O, parting": 1.64}, "bader_charge_of_the_gas's_atoms_at_its_end_e": -2.17, "barrier_eV": {"r²SCAN+rVV10": 0.03, "rev-vdW-DF2": 0.0, "optB88-vdW": -0.02, "spread": "0.05 eV"}, "top_eV": {"r²SCAN+rVV10": -2.63, "rev-vdW-DF2": -2.06, "optB88-vdW": -2.34, "spread": "0.57 eV (22%)"}, "reaction_energy_eV": {"r²SCAN+rVV10": -4.78, "rev-vdW-DF2": -4.05, "optB88-vdW": -4.33, "spread": "0.73 eV (15%)"}, "vibrations": "calculated", "log10_prefactor_per_second_at_250_C": 13.1, "notes_on_the_results": {"doubts": ["Another proposed path, which might be lower, came to nothing in DFT.", "Its reaction energy is that of a lower form of the product, to which no way was calculated."]}}, "log10_rate_of_the_fastest_reaction_per_site_per_second": {"r²SCAN+rVV10": [4.1, 4.0, 4.0], "rev-vdW-DF2": [4.1, 4.0, 4.0], "optB88-vdW": [4.1, 4.0, 4.0], "spread": [0.0, 0.0, 0.0]}, "notes_on_the_results": {"doubts": ["The search for poses also met a reacted state (Hf(NO₃)₄ → HfN₄O₁₁* + O*) at about -9.1 eV in r²SCAN+rVV10, below the bound molecule and every product on the surface that is given. No path to it is given, so the molecule may be held more firmly than these values and rates suggest."]}}, "SiO₂": {"cell": "1.45 nm², 101 atoms before the gas, 1×1 k-points and 540 eV", "whole_molecule": {"held_by": "1 bond between its Hf and the face's O and 2 hydrogen bonds between its O and the face's H", "shortest_distances_Å": {"its Hf to the face's O": 2.3, "its O to the face's H": 1.88}, "its_most_stretched_bond": "Hf–O, by 8%", "bader_charge_of_the_bound_molecule_e": -0.08, "binding_energy_eV": {"r²SCAN+rVV10": -1.58, "rev-vdW-DF2": -1.32, "optB88-vdW": -1.7, "HSE06-D3(BJ)": -1.44, "ωB97M-V": -1.6, "spread": "0.38 eV (24%)"}, "vibrations": "calculated", "desorption": {"log10_prefactor_per_second_at_250_C": 20.7, "log10_rate_constant_per_second": {"r²SCAN+rVV10": [3.1, 6.4, 8.7], "rev-vdW-DF2": [6.2, 9.0, 10.8], "optB88-vdW": [1.6, 5.3, 7.7], "HSE06-D3(BJ)": [4.7, 7.8, 9.8], "ωB97M-V": [2.8, 6.3, 8.6], "spread": [4.6, 3.7, 3.1]}}}, "fastest_reaction_by_r²SCAN+rVV10_at_250_C": {"equation": "O–H* + Hf(NO₃)₄ → O–Hf(NO₃)₃* + HNO₃", "sort": "exchange of its NO₃ with the face's O–H", "lengths_at_its_top_Å": {"O–H, parting": 0.97, "H–O, forming": 2.13, "Hf–O, forming": 2.3}, "barrier_eV": {"r²SCAN+rVV10": 1.09, "rev-vdW-DF2": 1.07, "optB88-vdW": 1.18, "HSE06-D3(BJ)": 1.09, "ωB97M-V": 1.05, "spread": "0.13 eV (12%)"}, "top_eV": {"r²SCAN+rVV10": -0.49, "rev-vdW-DF2": -0.25, "optB88-vdW": -0.52, "HSE06-D3(BJ)": -0.35, "ωB97M-V": -0.55, "spread": "0.30 eV (61%)"}, "reaction_energy_with_the_by_product_in_the_gas_eV": {"r²SCAN+rVV10": -0.33, "rev-vdW-DF2": -0.19, "optB88-vdW": -0.35, "HSE06-D3(BJ)": -0.32, "ωB97M-V": -0.33, "spread": "0.16 eV (48%)"}, "the_same_with_the_product_settled_to_a_lower_form_which_the_rates_do_not_use_eV": {"r²SCAN+rVV10": -0.5, "rev-vdW-DF2": -0.39, "optB88-vdW": -0.57, "HSE06-D3(BJ)": -0.51, "ωB97M-V": -0.5, "spread": "0.18 eV (36%)"}, "desorption_barrier_of_the_by_product_eV": {"r²SCAN+rVV10": 0.69, "rev-vdW-DF2": 0.54, "optB88-vdW": 0.64, "HSE06-D3(BJ)": 0.54, "ωB97M-V": 0.65, "spread": "0.15 eV (22%)"}, "vibrations": "calculated", "log10_prefactor_per_second_at_250_C": 14.6}, "log10_rate_of_the_fastest_reaction_per_site_per_second": {"r²SCAN+rVV10": [1.3, 1.4, 0.9], "rev-vdW-DF2": [-0.6, -0.9, -1.2], "optB88-vdW": [0.1, 1.6, 1.0], "HSE06-D3(BJ)": [0.6, 0.1, -0.3], "ωB97M-V": [1.8, 2.0, 1.3], "spread": [2.4, 2.9, 2.5]}}}, "comparison": {"about": "These are calculated steps on ideal slabs, and no forecast of whether or where a film grows, even where the methods agree. A rule that we built on such steps called 22 of 50 published cases of selective deposition rightly (44%), where always saying “no selectivity” gets 25. What follows comes from the same states as the rates above. The precursor's uptake is how often an empty site gains it for at least a second. Where the bound molecule stays that long, every collision is assumed to count, less any that a calculated saddle before that state turns back. Otherwise it's the collisions times the chance of its likeliest reaction that leaves its central atom there. It has a range where a product can fall back or carry that atom off, or where the whole molecule, if it ignored its neighbours, would fill most sites but leaves within a second, as the further step that uses that state up takes a second or no time. Where r²SCAN+rVV10 has a by-product leave within that second, its calculated exit is the further step, and gives no range.", "log10_of_the_precursor's_uptake_on_Co(0001)_over_that_on_SiO₂": {"r²SCAN+rVV10": ["0.0 to 1.8", 2.6, 3.2], "rev-vdW-DF2": [4.7, 5.0, 5.2], "optB88-vdW": ["0.0 to 1.5", 2.4, 3.0], "spread": [4.7, 2.6, 2.2]}, "at_250_C": "By r²SCAN+rVV10, on Co(0001) the precursor binds by 2.7 eV and stays, and is assumed to be taken up at every collision, which is an upper limit, as any barrier on its way in is left out. On SiO₂ the precursor is taken up by reacting (O–H* + Hf(NO₃)₄ → O–Hf(NO₃)₃* + HNO₃), at about 10^1 s⁻¹. Its calculated uptake is at least tenfold faster on Co(0001) by all 3 methods. It's over 1 s⁻¹ on both by r²SCAN+rVV10 and optB88-vdW."}, "run_times": {"about": "Measured hours of all the calculations that this pair draws on, most of which other records share. A card is a GPU.", "programs": ["dft", "dft", "PET-MAD-S 1.6.0", "PET-OMat-S 1.0.0", "simple-dftd3 1.7"], "r²SCAN+rVV10": {"core_hours": 780.1, "card_hours": 0.17}, "rev-vdW-DF2": {"core_hours": 12.46}, "optB88-vdW": {"core_hours": 12.37}, "HSE06-D3(BJ)": {"core_hours": 1.03, "card_hours": 0.04}, "ωB97M-V": {"core_hours": 9.36, "card_hours": 0.1}, "searches, and other runs": {"core_hours": 131.21, "card_hours": 0.08}}}